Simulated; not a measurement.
{"material": "amorphous SiO₂/largely crystalline HfO₂ with an oxide layer of 50% Pa and 50% Ta, at 3.6×10¹⁴ cations/cm²", "family": "thinner and thicker dipole layers between amorphous silica and largely crystalline hafnia", "design": {"dopant": "Ta", "codopant": "Pa", "share": 50, "cations": 4}, "added_cations_1e14_per_cm2": {"Pa": 1.81, "Ta": 1.81}, "method": "Learned potentials made this structure. NEP89 quenched the two films, and PET-MAD relaxed them, and then, with every mass set to 25 u, melted the middle of the stack at 5000 K, held it at 3200 K for 4.5 ps, cooled it to 1400 K in 9 ps and then to 100 K, and relaxed it. r²SCAN at 500 eV (PAW, Γ point, dipole correction) then relaxed it for up to 12 steps, towards 0.12 eV/Å. Atoms tagged 0 stayed where the potentials put them, and those tagged 2 moved as one body. The undoped stacks' and crystalline oxides' values were calculated beforehand in the DFT code, with the same PAW files. A threshold shift is the vacuum step of a blank, which is the same stack with a layer of HfO₂, less this stack's. The blank's layer has as many cations as this one. What HSE06 adds to the blank is taken from a blank with eight. No cell was tested for whether bonds still join the silica to the hafnia.", "check_against_measurements": "At this dose the method failed its check. With La, Al and Y, mean shifts from the blank were 0.165 V off, where predicting no shift gives 0.166, though the three came out in the measured order. From the stack with no layer, which wasn't the check's zero, they were 0.05 V off. The measured values were interpolated or scaled from other doses, and the other elements and quantities are unchecked at this one. No measured shift was compared for Pa. Measured with Ta alone, in other stacks: about +0.1 V from a cap of unknown dose (Sato et al., VLSI Symposium 2008).", "limits": "There is no silicon channel, gate metal or fixed charge, and the layer was put at the interface by hand. The potentials have no explicit long-range electrostatics. PET-MAD's energies favour large dipoles more than r²SCAN's do, so it probably exaggerates differences between layers. The slab's free faces can set its gap. The melt's height is fixed by an assumed volume for each oxide, which the added thickness mostly repeats.", "note": "This is one small glass. Its step scatters from glass to glass by 0.6 to 1.2 V, depending on the layer, so only the mean of many is a prediction. A state's shares are as the DFT code divides it among the atoms, and another division would give other shares.", "zero_of_the_shifts": "The blank only adds HfO₂ to HfO₂, which should shift nothing, yet its vacuum step lies 0.21 ± 0.05 V from that of the stack with no layer, for an unknown cause. So the zero of these shifts is unsure by about that much, and those from the blank were mostly more negative than the measured ones.", "threshold_shift_of_all_cells_V": {"mean": -0.216, "standard_error": 0.064, "cells": 125, "mean_from_the_stack_with_no_layer": -0.003}, "r2SCAN": {"vacuum_step_hafnia_less_silica_eV": -1.256, "slab_gap_eV": 3.477, "highest_filled_state_shares": {"O": 0.93, "Si": 0.0, "Hf": 0.03, "Ta": 0.0, "Pa": 0.04}, "lowest_empty_state_shares": {"O": 0.13, "Si": 0.0, "Hf": 0.02, "Ta": 0.02, "Pa": 0.83}, "threshold_shift_V": -1.115, "largest_force_left_eV_per_angstrom": 0.075, "dopants": {"Pa": {"effective_coordination_number": 5.28, "oxygen_bond_angstrom": 2.158, "share_of_its_oxygens_on_Si": 0.25, "share_of_its_oxygens_on_Hf": 0.75}, "Ta": {"effective_coordination_number": 4.37, "oxygen_bond_angstrom": 1.915, "share_of_its_oxygens_on_Si": 0.0, "share_of_its_oxygens_on_Hf": 0.88}}, "Si_O_Si_bridges": 43, "oxygens_on_one_Si": 10, "O_O_bonds": 0}, "structure_from_the_learned_potentials": {"cell_angstrom": [10.5, 10.5, 29.0], "elements": "O O Si O Si Si Si O O O O Si O O O O O O O Si O Si O Si O Si Si O O Si O Si O O O O O Si O O Si O Si Si O O Si O O O O Si Si O O O Si O Si O O O O O O O O Si O Si Si O O O O O Hf O O Hf Hf Hf O O Hf O O O O O Hf O O Hf Hf Hf Hf O O O O O Hf O Hf O O O Hf O O O O O O O Hf Hf Hf Hf Hf O Hf Hf O O O O O O Hf O O Hf O O O Hf O O Hf O O O Ta Pa O O O O O O Ta O O Pa O O", "tags": "10101110010010010110101010010010010000111011101000000100111001110110001011212111111121122221121212111121122121122222111111212111111121111221111111111111111111", "positions_angstrom": [[1.783, 1.146, 15.253], [4.858, 1.587, 7.876], [5.197, 7.146, 9.638], [4.294, 5.002, 6.954], [9.559, 2.919, 12.522], [0.659, 2.318, 15.091], [0.969, 5.305, 15.766], [9.667, 4.363, 6.359], [8.791, 8.791, 8.502], [0.321, 2.883, 13.57], [9.619, 6.216, 8.022], [8.195, 3.984, 6.979], [4.619, 6.706, 11.102], [8.882, 0.385, 5.407], [7.023, 5.058, 6.623], [9.697, 3.415, 10.968], [2.601, 3.229, 6.143], [3.582, 9.173, 11.447], [7.065, 3.303, 10.977], [2.325, 1.642, 6.244], [9.911, 1.466, 15.713], [7.65, 1.052, 6.253], [3.443, 1.184, 10.199], [9.894, 7.629, 8.758], [5.644, 0.21, 11.135], [5.708, 5.776, 7.211], [1.197, 8.036, 6.483], [1.402, 7.372, 12.337], [0.794, 8.129, 8.08], [0.125, 5.529, 6.928], [6.205, 8.397, 9.97], [8.999, 10.402, 8.508], [2.305, 1.253, 7.847], [7.498, 2.833, 15.325], [0.942, 1.291, 5.501], [7.701, 0.554, 7.805], [5.988, 5.991, 8.799], [3.509, 1.893, 8.753], [5.827, 8.466, 12.569], [7.954, 9.578, 11.741], [4.33, 7.923, 12.181], [0.524, 9.231, 5.63], [6.44, 9.326, 11.3], [4.031, 0.292, 11.416], [3.635, 7.342, 13.529], [8.339, 3.732, 8.576], [1.996, 7.322, 13.838], [3.242, 3.494, 8.763], [4.696, 9.592, 7.319], [5.389, 7.23, 6.549], [7.774, 2.646, 6.2], [4.857, 0.524, 6.618], [4.173, 8.086, 7.227], [8.057, 5.526, 10.698], [3.883, 7.493, 8.721], [3.593, 0.827, 5.634], [8.321, 3.98, 10.173], [4.254, 9.615, 15.607], [10.486, 7.989, 11.823], [1.544, 5.079, 7.588], [6.196, 0.616, 5.72], [8.473, 3.935, 13.22], [1.024, 3.663, 16.002], [10.164, 7.461, 10.337], [0.556, 6.672, 5.862], [9.207, 0.53, 9.976], [2.955, 4.517, 18.953], [10.387, 0.167, 5.987], [2.803, 8.039, 6.366], [2.924, 4.26, 7.358], [9.23, 0.064, 11.519], [10.269, 0.291, 7.598], [2.599, 1.068, 19.106], [8.463, 1.052, 20.779], [6.04, 4.52, 21.769], [10.443, 10.485, 18.1], [1.765, 6.267, 22.746], [4.949, 2.73, 20.328], [3.581, 3.446, 14.912], [1.356, 6.277, 19.052], [9.187, 4.262, 18.935], [0.36, 9.921, 15.983], [10.212, 2.512, 18.626], [8.474, 7.882, 20.793], [9.45, 1.018, 22.524], [8.383, 4.544, 20.769], [9.4, 9.91, 14.457], [6.039, 1.02, 21.776], [8.236, 2.768, 22.87], [3.095, 8.018, 22.707], [6.928, 6.273, 21.151], [2.042, 9.47, 17.099], [9.54, 8.515, 16.716], [1.766, 9.764, 22.749], [4.026, 8.014, 20.855], [6.929, 2.769, 21.151], [6.916, 4.899, 12.212], [8.234, 6.262, 22.866], [9.974, 5.638, 15.26], [0.355, 8.118, 19.393], [5.645, 4.549, 18.266], [4.962, 6.286, 20.349], [9.452, 4.519, 22.511], [7.574, 1.056, 17.111], [3.702, 8.257, 16.884], [3.091, 1.016, 22.697], [0.014, 2.76, 21.807], [2.051, 5.778, 14.535], [6.929, 9.77, 21.154], [9.832, 6.105, 18.429], [2.493, 6.32, 20.873], [8.234, 9.764, 22.876], [0.013, 6.266, 21.81], [0.013, 9.764, 21.819], [6.038, 8.02, 21.778], [0.726, 4.513, 23.583], [4.033, 4.534, 20.796], [3.998, 1.006, 20.851], [6.502, 2.958, 17.211], [8.754, 0.942, 18.706], [1.739, 2.957, 19.047], [0.024, 9.632, 11.791], [9.451, 8.018, 22.519], [8.917, 7.908, 18.648], [3.093, 4.52, 22.695], [1.414, 8.413, 14.83], [2.934, 7.988, 18.928], [2.526, 9.719, 20.9], [0.595, 4.51, 19.753], [8.231, 4.272, 17.196], [1.608, 9.698, 19.019], [4.976, 9.792, 20.293], [0.725, 1.018, 23.593], [8.11, 4.767, 15.226], [5.046, 4.848, 13.023], [4.884, 1.891, 16.761], [7.314, 6.511, 19.032], [1.764, 2.765, 22.744], [0.724, 8.013, 23.591], [5.921, 4.684, 15.761], [7.874, 0.816, 15.118], [7.815, 9.67, 19.196], [7.307, 6.101, 13.853], [2.503, 2.799, 20.901], [4.326, 5.055, 14.712], [8.298, 8.037, 14.644], [9.051, 1.352, 12.498], [5.362, 7.923, 17.926], [1.584, 6.073, 17.042], [9.439, 7.494, 12.932], [6.102, 0.994, 14.182], [3.612, 0.885, 12.83], [6.051, 6.21, 17.49], [7.529, 6.64, 16.374], [7.501, 2.694, 19.126], [4.175, 1.124, 14.926], [4.289, 6.463, 16.166], [7.077, 9.391, 15.396]]}, "structure_after_r2SCAN": {"cell_angstrom": [10.5, 10.5, 29.0], "elements": "O O Si O Si Si Si O O O O Si O O O O O O O Si O Si O Si O Si Si O O Si O Si O O O O O Si O O Si O Si Si O O Si O O O O Si Si O O O Si O Si O O O O O O O O Si O Si Si O O O O O Hf O O Hf Hf Hf O O Hf O O O O O Hf O O Hf Hf Hf Hf O O O O O Hf O Hf O O O Hf O O O O O O O Hf Hf Hf Hf Hf O Hf Hf O O O O O O Hf O O Hf O O O Hf O O Hf O O O Ta Pa O O O O O O Ta O O Pa O O", "tags": "10101110010010010110101010010010010000111011101000000100111001110110001011212111111121122221121212111121122121122222111111212111111121111221111111111111111111", "positions_angstrom": [[1.575, 1.04, 15.233], [4.858, 1.587, 7.876], [5.181, 7.122, 9.638], [4.294, 5.002, 6.954], [9.442, 2.858, 12.507], [0.476, 2.237, 15.059], [0.763, 5.216, 15.71], [9.667, 4.363, 6.359], [8.791, 8.791, 8.502], [0.212, 2.841, 13.544], [9.619, 6.216, 8.022], [8.195, 3.984, 6.979], [4.595, 6.628, 11.083], [8.882, 0.385, 5.407], [7.023, 5.058, 6.623], [9.613, 3.358, 10.967], [2.601, 3.229, 6.143], [3.487, 9.084, 11.407], [6.973, 3.243, 10.908], [2.325, 1.642, 6.244], [9.698, 1.406, 15.62], [7.65, 1.052, 6.253], [3.397, 1.148, 10.177], [9.894, 7.629, 8.758], [5.527, 0.162, 11.187], [5.708, 5.776, 7.211], [1.197, 8.036, 6.483], [1.254, 7.257, 12.305], [0.794, 8.129, 8.08], [0.125, 5.529, 6.928], [6.162, 8.374, 9.988], [8.999, 10.402, 8.508], [2.305, 1.253, 7.847], [7.259, 2.688, 15.229], [0.942, 1.291, 5.501], [7.701, 0.554, 7.805], [5.988, 5.991, 8.799], [3.509, 1.893, 8.753], [5.715, 8.398, 12.57], [7.855, 9.561, 11.732], [4.233, 7.84, 12.155], [0.524, 9.231, 5.63], [6.341, 9.289, 11.331], [3.908, 0.216, 11.398], [3.492, 7.218, 13.462], [8.339, 3.732, 8.576], [1.858, 7.188, 13.791], [3.242, 3.494, 8.763], [4.696, 9.592, 7.319], [5.389, 7.23, 6.549], [7.774, 2.646, 6.2], [4.857, 0.524, 6.618], [4.173, 8.086, 7.227], [7.974, 5.476, 10.711], [3.883, 7.493, 8.721], [3.593, 0.827, 5.634], [8.253, 3.944, 10.171], [3.998, 9.422, 15.604], [10.345, 7.912, 11.828], [1.544, 5.079, 7.588], [6.196, 0.616, 5.72], [8.319, 3.834, 13.182], [0.831, 3.575, 15.995], [10.098, 7.413, 10.325], [0.556, 6.672, 5.862], [9.192, 0.5, 9.99], [2.662, 4.368, 18.866], [10.387, 0.167, 5.987], [2.803, 8.039, 6.366], [2.924, 4.26, 7.358], [9.153, 0.004, 11.522], [10.269, 0.291, 7.598], [2.302, 0.916, 19.035], [8.161, 0.886, 20.703], [5.737, 4.364, 21.687], [10.171, 10.357, 18.004], [1.462, 6.111, 22.664], [4.655, 2.574, 20.248], [3.368, 3.262, 14.822], [1.068, 6.139, 18.994], [8.913, 4.108, 18.871], [0.156, 9.845, 15.948], [9.927, 2.352, 18.58], [8.175, 7.725, 20.708], [9.147, 0.862, 22.442], [8.081, 4.38, 20.69], [9.227, 9.77, 14.441], [5.735, 0.864, 21.694], [7.933, 2.612, 22.788], [2.792, 7.862, 22.625], [6.625, 6.117, 21.069], [1.795, 9.355, 17.058], [9.35, 8.344, 16.639], [1.462, 9.608, 22.667], [3.73, 7.859, 20.781], [6.626, 2.613, 21.069], [6.758, 4.834, 12.153], [7.931, 6.106, 22.784], [9.756, 5.531, 15.222], [0.047, 7.98, 19.326], [5.371, 4.387, 18.184], [4.661, 6.128, 20.283], [9.149, 4.362, 22.429], [7.36, 0.908, 17.0], [3.375, 8.038, 16.818], [2.788, 0.86, 22.615], [-0.289, 2.604, 21.725], [1.852, 5.634, 14.462], [6.626, 9.614, 21.072], [9.572, 5.946, 18.347], [2.195, 6.162, 20.8], [7.931, 9.608, 22.794], [-0.29, 6.11, 21.728], [-0.291, 9.608, 21.737], [5.735, 7.864, 21.696], [0.422, 4.357, 23.501], [3.732, 4.378, 20.719], [3.696, 0.854, 20.776], [6.256, 2.794, 17.129], [8.471, 0.784, 18.633], [1.452, 2.807, 18.966], [-0.071, 9.557, 11.816], [9.147, 7.862, 22.437], [8.629, 7.73, 18.569], [2.79, 4.364, 22.613], [1.279, 8.254, 14.815], [2.626, 7.838, 18.874], [2.238, 9.57, 20.831], [0.312, 4.36, 19.683], [7.972, 4.122, 17.129], [1.318, 9.548, 18.961], [4.683, 9.639, 20.209], [0.422, 0.862, 23.511], [7.891, 4.597, 15.163], [4.873, 4.693, 12.958], [4.647, 1.744, 16.695], [7.033, 6.337, 18.965], [1.461, 2.609, 22.662], [0.421, 7.857, 23.509], [5.716, 4.535, 15.699], [7.656, 0.674, 15.008], [7.54, 9.509, 19.104], [7.14, 5.975, 13.812], [2.208, 2.645, 20.823], [4.118, 4.866, 14.625], [8.186, 7.862, 14.69], [8.953, 1.284, 12.512], [5.031, 7.708, 17.869], [1.37, 6.037, 16.962], [9.253, 7.414, 12.882], [5.848, 0.871, 14.131], [3.394, 0.783, 12.795], [5.777, 6.032, 17.393], [7.298, 6.52, 16.335], [7.216, 2.522, 19.042], [3.944, 0.923, 14.894], [4.058, 6.284, 16.052], [6.891, 9.253, 15.236]]}, "run_times": ["melt and quench of 2 cells with the learned potential PET-MAD, 64 runs (158 atoms): 1,996 to 6,061 s each on 4 vCPUs (AMD EPYC, Intel Xeon).", "r²SCAN relaxation, 128 runs (158 atoms): 222 to 3,724 s each on 16 vCPUs (AMD EPYC, Intel Xeon).", "HSE06 single point, 4 runs (158 atoms): 370 to 707 s each on 16 vCPUs (AMD EPYC, Intel Xeon)."]}